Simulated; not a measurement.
{"material": "amorphous SiO₂/largely crystalline HfO₂ with an oxide layer of Gd", "family": "dipole layers between amorphous silica and largely crystalline hafnia", "design": {"dopant": "Gd", "codopant": null, "share": 50}, "added_cations_1e14_per_cm2": {"Gd": 7.26}, "method": "Learned potentials made this structure. NEP89 quenched the two films, and PET-MAD relaxed them, and then, with every mass set to 25 u, melted the middle of the stack at 5000 K, held it at 3200 K for 4.5 ps, cooled it to 1400 K in 9 ps and then to 100 K, and relaxed it. r²SCAN in VASP at 420 eV (PAW, Γ point, dipole correction) then relaxed it for up to 12 steps, towards 0.12 eV/Å. Atoms tagged 0 stayed where the potentials put them, and those tagged 2 moved as one body. A threshold shift is the vacuum step of a blank, which is the same stack with a layer of HfO₂, less this stack's. The learned potential is poor for open 4f shells, so it melted Y in place of Gd, and only the DFT relaxation tells the two apart. There Gd is trivalent, with its 4f electrons held in the core, so their levels are left out of the gap. Our DFT code has no PAW file of Eu, Gd or Yb with 4f in the core, so VASP calculated these cells. The undoped ones are our DFT code's.", "check_against_measurements": "This method missed its check: for six elements, differences between mean shifts were 0.32 V off, where 0.25 was allowed and predicting no change gives 0.44. That supports a large change's direction, and not its size. The other quantities are unchecked. Measured with Gd alone, in other stacks: about −0.35 V from a cap of unknown dose, though +0.11 V without the gate's silicon overlayer (Caraveo-Frescas et al., Applied Physics Letters, 2012).", "limits": "There is no silicon channel, gate metal or fixed charge, and the layer was put at the interface by hand. The potentials have no explicit long-range electrostatics. PET-MAD's energies favour large dipoles more than r²SCAN's do, so it probably exaggerates differences between layers. The slab's free faces can set its gap. The melt's height is fixed by an assumed volume for each oxide, which the added thickness mostly repeats.", "note": "This is one small glass. Its step scatters from glass to glass by 0.6 to 1.2 V, depending on the layer, so only the mean of many is a prediction. A state's shares are of its weight inside VASP's PAW spheres, and another division would give other shares.", "zero_of_the_shifts": "The blank only adds HfO₂ to HfO₂, which should shift nothing, yet its vacuum step lies 0.26 ± 0.05 V from that of the stack with no layer, for an unknown cause. So the zero of these shifts is unsure by about that much, and those from the blank were mostly more negative than the measured ones.", "threshold_shift_of_all_cells_V": {"mean": -0.396, "standard_error": 0.07, "cells": 127, "mean_from_the_stack_with_no_layer": -0.132}, "left_out_of_the_mean_because": "the gap was under 0.2 eV", "r2SCAN": {"vacuum_step_hafnia_less_silica_eV": -0.667, "slab_gap_eV": 0.017, "highest_filled_state_shares": {"Si": 0.39, "O": 0.59, "Hf": 0.01, "Gd": 0.02}, "lowest_empty_state_shares": {"Si": 0.04, "O": 0.91, "Hf": 0.02, "Gd": 0.03}, "threshold_shift_V": -1.185, "largest_force_left_eV_per_angstrom": 0.707, "dopants": {"Gd": {"effective_coordination_number": 5.99, "oxygen_bond_angstrom": 2.322, "share_of_its_oxygens_on_Si": 0.52, "share_of_its_oxygens_on_Hf": 0.64}}, "Si_O_Si_bridges": 38, "oxygens_on_one_Si": 18, "O_O_bonds": 0}, "structure_from_the_learned_potentials": {"cell_angstrom": [10.5, 10.5, 29.0], "elements": "Si Si Si O O O O O Si O O O O O O O O O Si O Si O O O Si O O O O O Si O Si O O Si Si O Si Si Si O O O Si O O O Si O O Si O Si Si O O O O O O O O Si O O O Si Si O Si Si Hf O O Hf Hf O Hf O O O O O O Hf O Hf O Hf Hf O O Hf Hf O O O O Hf O O Hf O O O O Hf Hf Hf O Hf O O O O O Hf O O O O O Hf O Hf Hf O Hf O O O Hf O Hf O O O O O Hf O O O O Gd Gd O Gd O O Gd Gd O Gd O Gd O O O O O Gd O", "tags": "10100011001001011011010010101011010110001111011001101101000110010101100012212221222112122222121212221112112111221111212111212122111122222121112111111111111111111111", "positions_angstrom": [[5.632, 9.428, 10.52], [5.356, 6.507, 5.681], [5.492, 1.661, 9.024], [4.18, 5.397, 5.52], [1.628, 4.806, 5.448], [1.114, 8.47, 7.615], [4.777, 2.539, 10.125], [3.13, 3.706, 11.894], [8.049, 5.33, 5.893], [6.78, 2.412, 8.346], [9.425, 9.748, 12.312], [6.089, 2.103, 5.829], [2.906, 4.525, 7.744], [1.824, 4.055, 14.499], [0.042, 10.028, 5.816], [0.508, 3.006, 9.777], [5.759, 3.828, 12.187], [6.75, 5.894, 5.088], [3.025, 5.524, 9.045], [7.198, 0.459, 13.353], [1.043, 8.726, 6.023], [5.522, 8.12, 9.548], [2.514, 9.02, 5.464], [9.442, 9.755, 8.149], [1.254, 1.739, 9.084], [4.476, 9.098, 7.367], [4.199, 9.546, 11.319], [7.927, 3.803, 6.401], [3.285, 7.129, 12.109], [8.487, 1.21, 6.598], [0.215, 4.518, 10.302], [1.648, 9.223, 12.509], [0.017, 8.71, 8.773], [0.022, 4.68, 11.881], [3.513, 2.834, 5.807], [3.225, 8.713, 12.323], [7.829, 9.587, 12.764], [0.571, 7.324, 5.362], [4.574, 1.642, 6.18], [4.758, 7.742, 8.201], [2.75, 2.89, 15.153], [5.916, 9.021, 15.97], [5.895, 0.241, 9.639], [2.12, 1.404, 15.238], [0.358, 5.767, 5.801], [2.008, 0.486, 17.782], [0.574, 9.261, 10.178], [5.62, 6.753, 7.264], [9.351, 6.058, 8.327], [1.601, 5.421, 9.904], [9.341, 4.957, 9.505], [4.083, 9.208, 5.786], [7.706, 3.959, 18.257], [1.194, 0.596, 16.322], [9.804, 0.37, 7.02], [9.617, 7.427, 9.084], [4.896, 7.964, 5.062], [0.142, 5.61, 7.422], [4.504, 1.344, 7.785], [7.626, 8.043, 13.46], [1.478, 5.558, 18.305], [0.369, 1.413, 7.725], [4.37, 0.25, 5.362], [4.53, 3.806, 11.136], [9.456, 5.36, 5.066], [10.366, 7.341, 11.906], [3.315, 7.041, 8.367], [0.194, 8.882, 11.748], [7.213, 10.019, 16.164], [8.207, 6.273, 7.213], [3.06, 4.377, 6.121], [7.349, 2.369, 6.81], [2.184, 8.075, 14.969], [9.922, 5.142, 23.882], [6.425, 7.949, 23.937], [8.152, 10.315, 19.663], [1.175, 9.1, 23.506], [9.924, 10.392, 23.883], [8.173, 3.85, 23.511], [8.234, 6.608, 18.057], [1.174, 7.63, 22.116], [1.172, 5.106, 21.924], [2.922, 5.142, 23.878], [1.102, 2.688, 18.879], [6.445, 3.571, 16.103], [2.924, 1.266, 22.408], [3.019, 3.683, 20.084], [8.176, 9.099, 23.511], [6.421, 2.7, 23.938], [6.423, 1.263, 22.413], [1.173, 3.85, 23.506], [8.171, 2.379, 22.124], [6.383, 6.002, 20.186], [2.924, 6.516, 22.408], [8.341, 5.397, 19.687], [4.682, 10.356, 21.925], [8.558, 9.545, 15.439], [2.925, 7.952, 23.933], [4.679, 5.106, 21.926], [4.674, 3.85, 23.508], [2.983, 0.896, 20.214], [4.225, 8.745, 18.592], [1.046, 10.45, 19.658], [8.174, 7.629, 22.122], [6.317, 6.289, 16.081], [7.995, 4.581, 14.283], [8.173, 5.103, 21.928], [2.65, 7.403, 18.592], [8.004, 5.068, 16.285], [3.111, 2.301, 18.557], [4.676, 7.63, 22.12], [9.921, 1.264, 22.411], [10.326, 1.3, 16.766], [9.685, 3.847, 19.844], [1.58, 7.536, 16.849], [9.902, 9.446, 18.9], [8.173, 10.354, 21.928], [6.419, 2.289, 17.705], [6.423, 5.14, 23.885], [1.803, 8.688, 19.754], [4.379, 6.177, 18.146], [2.969, 6.269, 20.33], [1.172, 10.355, 21.924], [9.672, 2.638, 18.158], [9.927, 7.952, 23.934], [4.872, 10.26, 19.801], [4.677, 9.1, 23.509], [1.171, 2.379, 22.117], [1.082, 4.57, 19.926], [9.785, 4.031, 16.735], [6.417, 1.07, 20.307], [10.027, 6.274, 20.339], [6.425, 6.514, 22.412], [4.674, 2.381, 22.118], [9.923, 6.515, 22.41], [6.424, 10.39, 23.887], [2.925, 10.393, 23.876], [6.75, 1.071, 16.079], [2.922, 2.702, 23.932], [4.789, 1.07, 18.211], [4.553, 5.041, 19.817], [4.899, 3.597, 18.39], [9.924, 2.702, 23.935], [8.095, 1.413, 18.404], [7.591, 9.492, 17.72], [6.488, 2.671, 13.955], [0.929, 5.323, 16.154], [0.959, 9.628, 15.672], [5.575, 7.642, 14.436], [4.3, 3.026, 14.722], [6.92, 9.222, 11.421], [4.619, 4.848, 16.318], [9.634, 8.421, 16.914], [1.04, 6.685, 14.228], [6.169, 7.726, 18.031], [3.658, 6.626, 15.272], [9.214, 6.3, 13.414], [6.518, 9.025, 19.92], [9.877, 1.001, 20.33], [9.426, 6.472, 15.664], [3.752, 8.948, 13.877], [4.255, 5.071, 10.006], [2.034, 5.367, 12.58], [2.771, 3.42, 16.759]]}, "structure_after_r2SCAN": {"cell_angstrom": [10.5, 10.5, 29.0], "elements": "Si Si Si O O O O O Si O O O O O O O O O Si O Si O O O Si O O O O O Si O Si O O Si Si O Si Si Si O O O Si O O O Si O O Si O Si Si O O O O O O O O Si O O O Si Si O Si Si Hf O O Hf Hf O Hf O O O O O O Hf O Hf O Hf Hf O O Hf Hf O O O O Hf O O Hf O O O O Hf Hf Hf O Hf O O O O O Hf O O O O O Hf O Hf Hf O Hf O O O Hf O Hf O O O O O Hf O O O O Gd Gd O Gd O O Gd Gd O Gd O Gd O O O O O Gd O", "tags": "10100011001001011011010010101011010110001111011001101101000110010101100012212221222112122222121212221112112111221111212111212122111122222121112111111111111111111111", "positions_angstrom": [[5.864, 9.44, 10.434], [5.356, 6.507, 5.681], [5.541, 1.6, 8.999], [4.18, 5.397, 5.52], [1.628, 4.806, 5.448], [1.114, 8.47, 7.615], [4.736, 2.345, 10.156], [3.284, 3.68, 11.965], [8.049, 5.33, 5.893], [6.78, 2.412, 8.346], [9.722, 9.882, 12.208], [6.089, 2.103, 5.829], [2.906, 4.525, 7.744], [2.08, 4.118, 14.337], [0.042, 10.028, 5.816], [0.662, 3.033, 9.813], [5.954, 3.764, 11.985], [6.75, 5.894, 5.088], [3.079, 5.524, 9.027], [7.506, 0.455, 13.276], [1.043, 8.726, 6.023], [5.565, 8.086, 9.551], [2.514, 9.02, 5.464], [9.442, 9.755, 8.149], [1.29, 1.789, 9.011], [4.476, 9.098, 7.367], [4.518, 9.743, 11.313], [7.927, 3.803, 6.401], [3.518, 7.331, 12.001], [8.487, 1.21, 6.598], [0.281, 4.552, 10.305], [1.946, 9.506, 12.354], [0.017, 8.71, 8.773], [0.132, 4.756, 11.881], [3.513, 2.834, 5.807], [3.488, 8.912, 12.258], [8.143, 9.626, 12.599], [0.571, 7.324, 5.362], [4.574, 1.642, 6.18], [4.758, 7.742, 8.201], [3.013, 2.939, 14.952], [6.216, 9.123, 15.821], [6.13, 0.167, 9.433], [2.326, 1.478, 15.014], [0.358, 5.767, 5.801], [2.316, 0.55, 17.578], [0.72, 9.376, 10.068], [5.62, 6.753, 7.264], [9.351, 6.058, 8.327], [1.67, 5.445, 9.911], [9.401, 4.915, 9.485], [4.083, 9.208, 5.786], [7.969, 4.003, 18.129], [1.472, 0.655, 16.146], [9.804, 0.37, 7.02], [9.644, 7.415, 9.124], [4.896, 7.964, 5.062], [0.142, 5.61, 7.422], [4.504, 1.344, 7.785], [7.964, 8.127, 13.301], [1.778, 5.6, 18.161], [0.369, 1.413, 7.725], [4.37, 0.25, 5.362], [4.615, 3.704, 11.07], [9.456, 5.36, 5.066], [10.807, 7.47, 11.873], [3.315, 7.041, 8.367], [0.513, 9.031, 11.683], [7.483, 10.132, 16.012], [8.207, 6.273, 7.213], [3.06, 4.377, 6.121], [7.349, 2.369, 6.81], [2.479, 8.13, 14.878], [10.247, 5.137, 23.672], [6.75, 7.944, 23.728], [8.469, 10.384, 19.491], [1.5, 9.095, 23.297], [10.249, 10.387, 23.674], [8.497, 3.845, 23.301], [8.559, 6.622, 17.895], [1.499, 7.625, 21.906], [1.497, 5.101, 21.714], [3.247, 5.138, 23.668], [1.394, 2.724, 18.67], [6.723, 3.63, 15.991], [3.249, 1.262, 22.198], [3.301, 3.716, 19.88], [8.5, 9.094, 23.301], [6.745, 2.695, 23.729], [6.748, 1.258, 22.203], [1.498, 3.845, 23.296], [8.496, 2.374, 21.915], [6.684, 6.035, 19.969], [3.249, 6.512, 22.198], [8.642, 5.404, 19.534], [5.007, 10.351, 21.716], [8.857, 9.706, 15.289], [3.249, 7.948, 23.724], [5.004, 5.102, 21.716], [4.999, 3.845, 23.298], [3.295, 0.906, 20.002], [4.51, 8.777, 18.466], [1.365, 10.513, 19.489], [8.499, 7.624, 21.912], [6.61, 6.377, 15.954], [8.064, 4.776, 14.133], [8.498, 5.098, 21.718], [2.959, 7.415, 18.445], [8.267, 5.115, 16.181], [3.401, 2.336, 18.364], [5.001, 7.626, 21.91], [10.246, 1.259, 22.201], [10.588, 1.324, 16.598], [9.98, 3.859, 19.683], [1.902, 7.58, 16.704], [10.191, 9.5, 18.712], [8.498, 10.349, 21.718], [6.708, 2.343, 17.593], [6.748, 5.135, 23.675], [1.998, 8.706, 19.498], [4.669, 6.194, 17.976], [3.292, 6.306, 20.147], [1.497, 10.351, 21.714], [9.961, 2.655, 18.016], [10.252, 7.947, 23.724], [5.172, 10.313, 19.607], [5.002, 9.095, 23.299], [1.496, 2.374, 21.907], [1.371, 4.569, 19.756], [10.027, 4.047, 16.592], [6.728, 1.121, 20.097], [10.343, 6.272, 20.129], [6.75, 6.509, 22.202], [4.999, 2.376, 21.909], [10.248, 6.51, 22.2], [6.749, 10.385, 23.677], [3.25, 10.388, 23.667], [7.012, 1.174, 15.921], [3.246, 2.698, 23.722], [5.092, 1.108, 18.026], [4.844, 5.053, 19.647], [5.192, 3.626, 18.228], [10.249, 2.697, 23.726], [8.387, 1.458, 18.232], [7.928, 9.573, 17.532], [6.679, 2.692, 13.882], [1.204, 5.324, 16.039], [1.237, 9.676, 15.518], [5.883, 7.724, 14.293], [4.547, 3.103, 14.493], [7.231, 9.294, 11.255], [4.88, 4.892, 16.14], [9.983, 8.457, 16.763], [1.33, 6.761, 14.141], [6.483, 7.723, 17.904], [3.974, 6.733, 15.107], [9.477, 6.42, 13.318], [6.854, 9.094, 19.695], [10.191, 1.055, 20.108], [9.706, 6.483, 15.542], [4.014, 9.093, 13.816], [4.288, 4.972, 9.976], [2.232, 5.556, 12.418], [3.055, 3.412, 16.572]]}, "run_times": ["melt and quench of 2 cells with the learned potential PET-MAD, 64 runs (164 atoms): 2,354 to 4,982 s each on 4 vCPUs (AMD EPYC, Intel Xeon).", "r²SCAN relaxation in VASP, 128 runs (164 atoms): 1,077 to 14,718 s each on 16 vCPUs (AMD EPYC, Intel Xeon).", "HSE06 single point in VASP, 4 runs (164 atoms): 1,086 to 1,858 s each on 16 vCPUs (AMD EPYC)."]}